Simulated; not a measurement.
{"material": "A free film of anatase (I4₁/amd) TiO2 with (001) faces, 6 layers of cations thick, in a 2×2 cell, at its crystal's own lattice, with 2 × (O added as a peroxide) on each face of the cell", "series": ["A free film of anatase (I4₁/amd) TiO2 with (001) faces, 6 layers of cations thick, in a 2×2 cell, at its crystal's own lattice, with both faces ended alike. What changes is the ending."], "method": "Plane-wave PAW DFT in VASP 6.6.1, with static nuclei and a 600 eV cutoff, on a neutral periodic film of Ti24O52 with 14 Å of vacuum and a dipole correction. It was cut from the crystal's r²SCAN+rVV10 structure (indexed on a cell of 3.775, 3.775 and 9.530 Å at 90.0°, 90.0° and 90.0°), with a face of 7.549 × 7.549 Å at 90.0°. Energies are on a 1×2 k-mesh that is shifted off Γ. Levels are on a 2×2 one with Γ, which can miss a band's edge, and so are HSE06's energies, as differences from r²SCAN+rVV10's. One-shot HSE06 is HSE06's energy and levels on r²SCAN+rVV10's orbitals, without self-consistency. There is no vibrational energy, substrate or electrode. The learned potential PET-MAD, with an electrostatic term of ours, relaxed 399 arrangements of a face on 1 cut of the crystal, with the inside held, and then 35 whole films. With its steps, r²SCAN+rVV10 relaxed 4 structures, and this is the lowest that keeps the phase. The others ended +0.04, +0.04 and +0.08 eV from it. No larger cell was searched, and no other phase unless the film fell into it. Its cations were cut only as they can be in the face's smallest cell. Every atom was free, with no symmetry. The other functionals' values are single points on that structure and on its crystal's. By our own marks, a film keeps its phase if at most a twentieth of its middle layers' bonds break, as few are new, and as vectors they lie within 0.35 Å of the crystal's on average. A bond that moves by over 1.2 Å counts as broken.", "known_errors": ["We have no measured energy for this sort of ending.", "The crystals' ionisation energies in HSE06, one-shot or self-consistent, against 9 from photoemission on oxides and GaN: 7% off on average (our mark is 10%), and 3 are too large in size; the changes between them are 71% off (mark 50%), and 24 of 27 go the right way. This missed our marks.", "A search with twice the effort, from another seed, found a lower form, by over 0.02 J/m², in 3 of 34 films with an ending or moved ions that keep their phase. The largest gain was 0.09 J/m², or 8% of their mean surface energy.", "The records give the forms so found, but a film with no such start may have missed as much.", "In PBEsol, Quantum ESPRESSO's energies for each area differ from VASP's by 1.1% on average, in 82 of our bare films.", "On average over the 83 of our bare TiO2 films that had both, one-shot HSE06 differs from self-consistent HSE06 by 1.2% in the energy for each area, -0.04 eV (-0.4%) in the ionisation energy and +0.40 eV (+10.1%) in the gap.", "All these functionals put the anatase, brookite and α-PbO₂-type crystals under rutile, but calorimetry has the first two 27 and 7 meV per cation over it (Ranade et al., 2002), so comparisons of TiO2's phases are biased against rutile."], "thickness_at_the_crystal's_density_nm": 1.43, "r²SCAN+rVV10_phase": "Of the 72 bonds that its middle has as cut, it has broken 0, and it has made 0 new. As vectors they lie 0.02 Å from the crystal's. The coordination there is 6.0. So it keeps its phase.", "energies": {"about": "The film's energy over that of its crystal and the gases, for the area of its two faces, so it's their mean. The cell takes up 2 O2, as free molecules at 0 K.", "surface_energy_J_per_m2": {"r²SCAN+rVV10": 1.367, "r²SCAN": 1.227, "PBEsol": 1.032, "LDA": 1.085, "one-shot HSE06": 1.188, "spread_as_percent_of_the_main_value": 25}, "the_compound's_usual_phase": "rutile (P4₂/mnm)", "the_film's_energy_over_that_phase's_crystal_and_the_gases_meV_per_cation": {"r²SCAN+rVV10": 401.0, "r²SCAN": 321.1, "PBEsol": 242.6, "LDA": 285.7, "one-shot HSE06": 261.7}, "its_own_crystal's_part_of_that_meV_per_cation": {"r²SCAN+rVV10": -4.3, "r²SCAN": -42.5, "PBEsol": -63.4, "LDA": -35.8, "one-shot HSE06": -90.5}, "coverage": "3.51 × (O added as a peroxide) per nm²", "energy_of_the_change_from_the_bare_film_eV": {"for": "each (O added as a peroxide)", "r²SCAN+rVV10": 0.014, "r²SCAN": 0.087, "PBEsol": -0.12, "LDA": -0.433, "one-shot HSE06": 0.184, "methods_agree_on_the_sign": "no"}}, "r²SCAN+rVV10_stress": {"about": "The film's stress beyond its crystal's, as the mean of its two faces. It's positive where a face would shrink, and x is along the cell's first axis.", "surface_stress_N_per_m": {"xx": -1.21, "yy": 3.18, "xy": 0.0}}, "levels_eV": {"the_top's_vacuum_over_the_bottom's": {"r²SCAN+rVV10": -0.01, "r²SCAN": -0.01, "PBEsol": -0.01, "LDA": -0.01}, "about_the_edges": "Against the vacuum beside each face. The film's own edges are its last filled and first empty levels, wherever in the film they lie. The crystal's edges are those of the bulk, placed by the mean potential at the middle layers' cations, so they leave out surface states and confinement.", "the_film's_own_edges": {"r²SCAN+rVV10": {"top": {"ionisation_energy": 6.85, "electron_affinity": 5.24}, "bottom": {"ionisation_energy": 6.85, "electron_affinity": 5.25}, "gap": 1.6}, "one-shot HSE06": {"top": {"ionisation_energy": 7.61, "electron_affinity": 4.42}, "bottom": {"ionisation_energy": 7.62, "electron_affinity": 4.43}, "gap": 3.19}}, "the_crystal's_edges": {"r²SCAN+rVV10": {"top": {"ionisation_energy": 7.85, "electron_affinity": 5.3}, "bottom": {"ionisation_energy": 7.85, "electron_affinity": 5.3}, "gap": 2.55}, "one-shot HSE06": {"top": {"ionisation_energy": 8.54, "electron_affinity": 4.48}, "bottom": {"ionisation_energy": 8.55, "electron_affinity": 4.49}, "gap": 4.06}}, "change_in_the_crystal's_ionisation_energy_from_the_bare_film_as_the_faces'_mean": {"r²SCAN+rVV10": 0.63, "one-shot HSE06": 0.63, "methods_agree_on_the_sign": "yes"}, "a_triplet's_energy_over_this_state_in_r²SCAN+rVV10": "about 2.3. "}, "r²SCAN+rVV10_structure": {"about": "Coordinations are Hoppe's effective ones, with their weighted bond lengths. An anion's charge is Bader's, with its hydrogens'. A face's anions are those down to 1.2 Å under its outer layer of cations.", "space_group_within_0.05_A": "P2/c", "its_cut_leaves_two_like_faces": true, "the_crystal": {"coordination": 6.0, "bond_A": 1.945, "bader_charge_e": 2.36, "anions": ["16 O on 3 cations at 1.95 Å, -1.18 e"]}, "layers_of_cations_from_the_top": {"coordination": [5.0, 6.0, 6.0, 6.0, 6.0, 5.0], "bond_A": [1.904, 1.943, 1.945, 1.945, 1.942, 1.904], "bader_charge_e": [2.29, 2.36, 2.36, 2.36, 2.36, 2.29]}, "spacings_between_them_A": [2.36, 2.388, 2.381, 2.387, 2.36], "their_changes_from_the_crystal's_percent": [-0.9, 0.2, -0.1, 0.2, -1.0], "each_face's_anions_and_any_foreign_ones_inside": {"top": ["2 O on 2 cations at 1.84 Å, -1.10 e", "4 O on 3 cations at 1.94 Å, -1.19 e", "2 O of a peroxide on 1 cation at 1.88 Å, -0.46 e", "2 O of a peroxide on 2 cations at 2.09 Å, -0.64 e"], "bottom": ["2 O on 2 cations at 1.84 Å, -1.10 e", "4 O on 3 cations at 1.94 Å, -1.19 e", "2 O of a peroxide on 1 cation at 1.88 Å, -0.46 e", "2 O of a peroxide on 2 cations at 2.09 Å, -0.65 e"]}, "cell_A": [[7.549, 0.0, 0.0], [0.0, 7.549, 0.0], [0.0, 0.0, 28.8]], "fractional_positions": {"O": "0.7496 0.3679 0.7566; 0.2496 0.1362 0.7566; 0.7496 0.7646 0.7264; 0.2496 0.7394 0.7264; 0.7496 0.2338 0.7224; 0.2496 0.2695 0.7220; 0.5018 0.5132 0.6922; 0.0017 0.9905 0.6922; 0.9974 0.5132 0.6922; 0.4974 0.9905 0.6922; 0.7496 0.0014 0.6386; 0.2496 0.5037 0.6386; 0.7496 0.5063 0.6381; 0.2496 0.9983 0.6381; 0.4995 0.2523 0.6105; 0.9997 0.2524 0.6105; 0.4997 0.7523 0.6097; 0.9995 0.7523 0.6097; 0.0004 0.0028 0.5552; 0.5004 0.5019 0.5552; 0.4988 0.0028 0.5552; 0.9988 0.5019 0.5552; 0.2496 0.7517 0.5275; 0.7496 0.7529 0.5275; 0.7496 0.2518 0.5274; 0.2496 0.2529 0.5274; 0.9996 0.2519 0.4725; 0.4996 0.2530 0.4725; 0.4996 0.7518 0.4724; 0.9996 0.7530 0.4724; 0.2505 0.0028 0.4448; 0.7505 0.5020 0.4448; 0.7488 0.0028 0.4448; 0.2488 0.5020 0.4447; 0.2495 0.7523 0.3902; 0.7494 0.7523 0.3902; 0.7495 0.2524 0.3894; 0.2494 0.2523 0.3894; 0.4994 0.9985 0.3619; 0.9994 0.5063 0.3618; 0.9994 0.0011 0.3614; 0.4994 0.5035 0.3614; 0.2516 0.9907 0.3078; 0.7473 0.9907 0.3078; 0.7516 0.5135 0.3078; 0.2473 0.5135 0.3078; 0.4995 0.2695 0.2780; 0.9995 0.2345 0.2779; 0.4994 0.7395 0.2737; 0.9995 0.7648 0.2736; 0.9993 0.3678 0.2434; 0.4994 0.1364 0.2434", "Ti": "0.2496 0.9700 0.7082; 0.7496 0.5342 0.7082; 0.7496 0.9951 0.7042; 0.2496 0.5090 0.7041; 0.0040 0.0022 0.6242; 0.4951 0.0022 0.6242; 0.5041 0.5023 0.6242; 0.9951 0.5023 0.6242; 0.4996 0.7523 0.5413; 0.9996 0.7524 0.5413; 0.4996 0.2524 0.5413; 0.9996 0.2523 0.5413; 0.7496 0.2523 0.4586; 0.2496 0.7523 0.4586; 0.2496 0.2524 0.4586; 0.7496 0.7524 0.4586; 0.2539 0.0022 0.3758; 0.7539 0.5024 0.3758; 0.7448 0.0022 0.3758; 0.2448 0.5023 0.3758; 0.4995 0.5091 0.2959; 0.9994 0.9951 0.2959; 0.4994 0.9702 0.2918; 0.9995 0.5342 0.2918"}}, "run_times": ["a crystal's r²SCAN+rVV10 relaxation in VASP, with steps from PET-MAD, 2 runs (6 atoms): 218 to 370 s each on 8 vCPUs (AMD EPYC, Intel Xeon).", "a search of the faces with the learned potential PET-MAD, 5 runs (18 to 76 atoms): 114 to 547 s each on 16 vCPUs (AMD EPYC, Intel Xeon).", "a film's r²SCAN+rVV10 relaxation in VASP, with steps from PET-MAD (18 atoms): 314 s on 8 vCPUs (AMD EPYC).", "a film's r²SCAN+rVV10 relaxation in VASP, with steps from PET-MAD, 6 runs (76 atoms): 961 to 3,009 s each on 16 vCPUs (AMD EPYC, Intel Xeon).", "relaxations with the learned potential PET-MAD (76 atoms): 30 s on 8 vCPUs (Intel Xeon).", "a film's single points in VASP, in r²SCAN+rVV10, r²SCAN, PBEsol and the LDA, with Bader's charges by critic2 (76 atoms): 2,897 s on 16 vCPUs (AMD EPYC).", "a film's r²SCAN+rVV10 single point in VASP, as a triplet (76 atoms): 8,424 s on 16 vCPUs (AMD EPYC).", "a film's one-shot HSE06 single point in VASP, after one in r²SCAN+rVV10 (76 atoms): 1,792 s on 32 vCPUs (Intel Xeon).", "a crystal's single points in VASP, in r²SCAN+rVV10, r²SCAN, PBEsol and the LDA, with Bader's charges by critic2, 4 runs (6 to 24 atoms): 78 to 479 s each on 8 vCPUs (AMD EPYC).", "a crystal's one-shot HSE06 single point in VASP, after one in r²SCAN+rVV10 (24 atoms): 343 s on 16 vCPUs (AMD EPYC).", "a crystal's one-shot HSE06 single point in VASP, after one in r²SCAN+rVV10, 3 runs (6 atoms): 133 to 351 s each on 8 vCPUs (AMD EPYC).", "a film's single points in VASP, in r²SCAN+rVV10, r²SCAN, PBEsol and the LDA, with Bader's charges by critic2 (18 atoms): 399 s on 8 vCPUs (AMD EPYC).", "a film's one-shot HSE06 single point in VASP, after one in r²SCAN+rVV10 (18 atoms): 326 s on 16 vCPUs (AMD EPYC).", "a film's HSE06 single point in VASP, after one in r²SCAN+rVV10 (18 atoms): 4,119 s on 32 vCPUs (AMD EPYC).", "a crystal's HSE06 single point in VASP, after one in r²SCAN+rVV10 (6 atoms): 1,873 s on 16 vCPUs (AMD EPYC).", "a molecule's r²SCAN+rVV10 relaxation in VASP, with steps from PET-MAD, and its single points in the other functionals (2 atoms): 832 s on 16 vCPUs (AMD EPYC)."]}